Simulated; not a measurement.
{"formula": "Na2LiGaI4", "space_group": "P2/m", "property": "refractive index and optical absorption", "method": {"name": "r²SCAN+rVV10 by independent particles, moved to HSE06's gap, without excitons, local fields, phonons or spin–orbit coupling", "program": "dft", "known_error": "In our tests on 54 crystals with direct gaps over 1.2 eV, it missed the refractive index measured below the gap by 3% on average, while Abbe numbers were about a quarter too high, and absorption near the edge was often only half the measured."}, "notes": ["If p, d or f levels of I form a band edge, spin–orbit coupling mixes them, which can shrink the spread between polarisations.", "The onsets share the error of HSE06's gap. In our tests on 31 oxides and halides of Zn, Cd, Ga, In, Ge, Sn or Sb, HSE06's gap was nearly always narrower than the measured one, by 0.55 eV on average.", "Coordinates of k are in the reciprocal axes of the conventional cell.", "The remaining notes are on the crystal's structure and ground state.", "The gap of a halide in r²SCAN+rVV10 is typically 25 to 35% too narrow, by our tests."], "caution": "Some of these results are doubtful; see the notes after them.", "values": {"refractive_index_at_long_wavelengths": 2.1, "electronic_permittivity": 4.4, "refractive_index_at_589_nm": 2.2, "refractive_index_at_589_nm_by_polarisation": {"at 4° from a": 2.18, "along b": 2.19, "nearly perpendicular to the ab plane": 2.22}, "birefringence_at_long_wavelengths": 0.031, "birefringence_at_589_nm": 0.04, "abbe_number": 15, "onset_of_direct_absorption_at_1_per_μm_eV": 3.63, "onset_above_band_gap_eV": 0.15, "onset_of_direct_absorption_at_10_per_μm_eV": 4.01, "direct_absorption_at_589_nm_per_μm": 0, "efficiency_of_an_ideal_solar_cell_0.5_μm_thick_by_direct_absorption_percent": 0.8}, "structure": {"cell": {"a": 7.754, "b": 4.479, "c": 7.825, "beta": 109.31}, "sites": [["Na", "1a", 0, 0, 0], ["Na", "1f", 0, 0.5, 0.5], ["Li", "1e", 0.5, 0.5, 0], ["Ga", "1g", 0.5, 0, 0.5], ["I", "2m", 0.2582, 0, 0.7639], ["I", "2n", 0.2508, 0.5, 0.2374]], "relaxed_in": "r²SCAN+rVV10", "starting_structure": "a calculated one from the Alexandria database"}, "ground_state": {"method": "r²SCAN+rVV10", "program": "dft", "energy_above_hull_meV_per_atom": 58, "magnetic_order": "none"}, "notes_on_the_results": {"notes": ["Every transition is moved up by 0.37 eV, which makes the least direct gap 3.56 eV, as in HSE06. The band gap in HSE06 is 3.48 eV, and without phonons nothing is absorbed between the two.", "The transition across r²SCAN+rVV10's least direct gap, at the zone-boundary point k = (0, 0, 0.5), is allowed: its Kane energy 2|p|²/m is 1.85 eV, as a mean over polarisations.", "Some polarisation reaches 1 per μm at 3.57 eV, and at 3.95 eV all of them do, a spread of 0.38 eV. The first polarisation lies nearly perpendicular to the ab plane and the last along b, 90° apart.", "Up to 11 eV, the mean ε₂, smoothed by 0.1 eV, has peaks of 5.4 at 4.8 eV, 6.7 at 6.0 eV and 6.5 at 7.7 eV.", "Spin–orbit coupling, which is left out, narrows the least direct gap by 0.08 eV, and may move the onsets by as much."]}, "run_times": {"this_property": ["HSE06 single point with band energies (8 atoms, 30 k-points, bands at 8 k-points): 28 s on 16 vCPUs (Intel Xeon).", "r²SCAN+rVV10 single point with independent-particle optics (8 atoms, 60 k-points, 30-point k-mesh for the optics, 96 bands, k·p interpolation between the k-points): 29 s on 4 vCPUs (AMD EPYC).", "r²SCAN+rVV10 single point with independent-particle optics (8 atoms, 60 k-points, 1 k-point for the optics, 19 empty bands): 14 s on 4 vCPUs (AMD EPYC).", "Together these used 10 vCPU-minutes."]}}